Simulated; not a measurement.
{"formula": "RbSO2Br", "space_group": "Pmmn", "property": "spin–orbit splittings at the band edges", "method": {"name": "r²SCAN with spin–orbit coupling", "program": "dft", "known_error": "In our tests on 11 semiconductors with no atom heavier than tellurium, r²SCAN's split-off energies were typically 5% under the measured ones (in Carrier and Wei, arXiv:cond-mat/0403409), while its gaps are usually too narrow, and its spin splittings have had only one test against measurement (Sakano et al., arXiv:1205.3005)."}, "notes": ["The bands, and so the gap, were made self-consistent with spin–orbit coupling, with no atom moved.", "The crystal has an inversion, which with time reversal keeps every level twofold, so no band's spins are split.", "Coordinates of k are in the reciprocal axes of the conventional cell.", "The remaining notes are on the crystal's structure and ground state.", "The gap in r²SCAN+rVV10 is typically 20 to 30% too narrow, by our tests."], "structure": {"origin_choice": 2, "cell": {"a": 5.269, "b": 6.005, "c": 7.414}, "sites": [["Rb", "2a", 0.25, 0.25, 0.215], ["S", "2a", 0.25, 0.25, 0.7314], ["Br", "2b", 0.25, 0.75, 0.4181], ["O", "4e", 0.25, 0.0475, 0.8418]], "relaxed_in": "r²SCAN+rVV10", "starting_structure": "a calculated one, made by putting other elements into a structure from the Materials Project or the Crystallography Open Database and relaxing it with the learned potential PET-OMat"}, "values": {"r²SCAN_gap_without_the_coupling_eV": 2.0, "r²SCAN_gap_with_the_coupling_eV": 1.97, "valence_top_at": "near k = (0.46, 0.1, 0)", "conduction_bottom_at": "near k = (0.49, 0.01, 0.03)", "valence_spin_splitting_meV": 0, "valence_spin_splitting_coefficient_α_eV_Å": 0, "conduction_spin_splitting_meV": 0, "conduction_spin_splitting_coefficient_α_eV_Å": 0}, "ground_state": {"method": "r²SCAN+rVV10", "program": "dft", "energy_above_hull_meV_per_atom": 33, "magnetic_order": "none"}, "notes_on_the_results": {"notes": ["Without the coupling, neither edge is a threefold level that lies clear of the other bands, so no split-off energy is given.", "The remaining notes are on the crystal's structure and ground state.", "The crystal's relaxation began in space group P2_1/m with 10 atoms in the primitive cell, and ended within 0.03 Å of the higher symmetry of space group Pmmn."]}, "run_times": {"this_property": ["r²SCAN single point, 2 runs (10 atoms): 7 s (36 k-points) and 12 s (144 k-points) on 4 vCPUs (AMD EPYC).", "r²SCAN single point with band energies (10 atoms, 36 k-points, bands at 99 k-points): 7 s on 16 vCPUs (AMD EPYC).", "r²SCAN single point with band energies, 2 runs (10 atoms, 36 k-points, bands at 10 k-points): 7 to 8 s each on 4 vCPUs (AMD EPYC).", "r²SCAN+SOC single point with band energies (10 atoms, 36 k-points, with a search for the band edges over many further k-points): 9 s on 16 vCPUs (AMD EPYC).", "Together these used 6.5 vCPU-minutes."]}}